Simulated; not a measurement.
{"formula": "Ba3NiRuSbO9", "space_group": "P-3m1", "property": "Mössbauer parameters", "of": {"nucleus": "99Ru"}, "method": {"name": "r²SCAN", "program": "dft", "known_error": "In our tests its isomer shifts missed 11 measured ones by 0.06 mm/s on average, of a range of 1.9."}, "notes": ["Those differ slightly, which adds to the error of any difference between the runs, and can by itself fail a check.", "The parameters are for atoms at rest. Velocities are for the γ ray of 89.4 keV. They are calculated without the U, on the structure and in the magnetic order that r²SCAN+U gave. The coupling is eQVzz, for the excited level's tabulated quadrupole moment Q of +231 mb (Stone, IAEA, INDC(NDS)-0833, 2021).", "The hyperfine field rests on the calculated magnetic order, leaves out its orbital and dipolar parts, which can be as large, and isn't given as a value. In our tests on two oxides, with parallel spins, it was 0.9 and 2.9 times the measured one.", "The isomer shift is against Ru metal, from the density at the nucleus by a straight line that is fitted to the measured shifts of 11 sites. Four of those are complex ions, which we calculated in salts of our own choice. We haven't compared this nucleus's calculated couplings with measured ones.", "Spin–orbit coupling is left out, which can move the gradients at and beside Sb. In our tests it moved some heavy elements' by next to nothing, and Bi's in Bi₂Se₃ by over half.", "The gradients are those of the magnetic state, whose order, uneven filling of the orbitals or slight distortion can give a site a gradient or an asymmetry that the structure's symmetry forbids.", "The gradient at Ru depends on how its open d shell is filled, which spin–orbit coupling, left out here, can change. In our tests on four salts of Fe with nearly degenerate d orbitals, the splittings were mostly 1.6 to 3 times too large.", "The remaining notes are on the crystal's structure and ground state.", "The magnetic orders were compared without spin–orbit coupling, which is strong on Ru, and can change which is lowest.", "r²SCAN+U can choose the wrong magnetic order, or give one to a crystal that really has none."], "caution": "The crystal's structure or ground state is in some doubt; see the notes after the results.", "values": {"sites": {"Ru": {"isomer_shift_mm_per_s": -0.01, "quadrupole_coupling_mm_per_s": -0.07, "Vzz_1e21_V_per_m2": -0.92, "asymmetry": 0.11, "Vzz_axis": "at 44° to its shortest bond (to O)", "contact_hyperfine_field_T": null}}}, "structure": {"cell": {"a": 5.808, "c": 14.293}, "sites": [["Ba", "2c", 0, 0, 0.2498], ["Ba", "2d", "1/3", "2/3", 0.0865], ["Ba", "2d", "1/3", "2/3", 0.4081], ["Ni", "1a", 0, 0, 0], ["Ni", "1b", 0, 0, 0.5], ["Ru", "2d", "1/3", "2/3", 0.6485], ["Sb", "2d", "1/3", "2/3", 0.8445], ["O", "6i", 0.1711, 0.8289, 0.5812], ["O", "6i", 0.1686, 0.8314, 0.9146], ["O", "6i", 0.4827, 0.5173, 0.7464]], "relaxed_in": "r²SCAN+U (U = 2.4 eV on Ni)", "starting_structure": "a calculated one from the Materials Project"}, "ground_state": {"method": "r²SCAN+U", "program": "dft", "energy_above_hull_meV_per_atom": 0, "magnetic_order": "antiferromagnetic"}, "notes_on_the_results": {"notes": ["At Ru the calculation gives a contact hyperfine field of size 44.3 T.", "By Löwdin's projections, Ru's d orbitals hold 6.06 electrons, and dxy + dx²−y² − (dxz + dyz)/2 − dz² is −0.01, with z along the axis of Vzz. These counts move charge from anions to cations, so they compare only between sites with like neighbours, and to about 0.03 electron. A positive imbalance makes Vzz more positive, but uneven p orbitals, which aren't counted, often outweigh it.", "The remaining notes are on the crystal's structure and ground state.", "In its magnetic order, a distortion shifts atoms by up to 0.09 Å, which is averaged out in the structure that is given.", "The crystal has moments on Ru, which has no U, and in our tests on such compounds the gap in r²SCAN+U was typically a third of HSE06's."]}, "run_times": {"this_property": ["r²SCAN single point, 2 runs (60 atoms, spin-polarised): 25 s (12 k-points) and 94 s (48 k-points) on 16 vCPUs (AMD EPYC).", "r²SCAN single point with electric field gradients (60 atoms, 48 k-points, spin-polarised): 4.0 min on 16 vCPUs (AMD EPYC).", "r²SCAN single point (60 atoms, 48 k-points, spin-polarised): 4.1 min on 16 vCPUs (AMD EPYC).", "Together these used 2.7 vCPU-hours."]}}